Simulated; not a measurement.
{"formula": "CuCo2Se4", "space_group": "C2/m", "property": "electric field gradients and quadrupole couplings", "method": {"name": "r²SCAN", "program": "dft", "known_error": "In our tests on 74 crystals, 83 quadrupole couplings of various elements lay typically 10% from the measured ones, and within 25% four times in five, though small ones can be far off."}, "notes": ["The gradients are for atoms at rest. Vzz is the tensor's principal value of largest size. A coupling is the size of eQVzz/h, for the isotope's tabulated quadrupole moment Q (Stone, IAEA, INDC(NDS)-0833, 2021). A site's number counts its element's sites in the structure's order."], "caution": "Some of these results are doubtful; see the notes after them.", "structure": {"cell": {"a": 12.345, "b": 3.607, "c": 6.141, "beta": 118.84}, "sites": [["Cu", "2a", 0, 0, 0], ["Co", "4i", 0.2539, 0, 0.2435], ["Se", "4i", 0.1355, 0, 0.8004], ["Se", "4i", 0.3603, 0, 0.6917]], "relaxed_in": "r²SCAN", "starting_structure": "a calculated one from the Alexandria database"}, "values": {"sites": {"Cu": {"Vzz_1e21_V_per_m2": -2.42, "asymmetry": 0.61, "Vzz_axis": "at 75° to its shortest bond (to Se)", "isotope": "63Cu", "quadrupole_coupling_size_MHz": 12.9, "highest_NQR_line_MHz": 6.84}, "Co": {"Vzz_1e21_V_per_m2": 1.45, "asymmetry": 0.5, "isotope": "59Co", "quadrupole_coupling_size_MHz": 14.7, "highest_NQR_line_MHz": 3.08}, "Se1": {"Vzz_1e21_V_per_m2": 8.52, "asymmetry": 0.51}, "Se2": {"Vzz_1e21_V_per_m2": -6.03, "asymmetry": 0.27}}}, "ground_state": {"method": "r²SCAN", "program": "dft", "energy_above_hull_meV_per_atom": 97, "magnetic_order": "none"}, "notes_on_the_results": {"notes": ["By Löwdin's projections, Cu's d orbitals hold 9.70 electrons, and dxy + dx²−y² − (dxz + dyz)/2 − dz² is −0.04, with z along the axis of Vzz. These counts move charge from anions to cations, so they compare only between sites with like neighbours, and to about 0.03 electron. A positive imbalance makes Vzz more positive, but uneven p orbitals, which aren't counted, often outweigh it.", "At Co, Se1 and Se2, a coarser mesh of k-points may change the gradient by up to a quarter, or by 0.04 × 10²¹ V/m² where it is small.", "The remaining notes are on the crystal's structure and ground state.", "The crystal lies 97 meV per atom above another structure of this formula, one built by analogy with a form of CuRh₂Se₄, in space group Fd-3m."]}, "run_times": {"this_property": ["r²SCAN single point with electric field gradients, 2 runs (7 atoms): 15 s (1,620 k-points) and 53 s (3,645 k-points) on 16 vCPUs (Intel Xeon).", "r²SCAN single point (7 atoms, 768 k-points): 9 s on 16 vCPUs (AMD EPYC).", "Together these used 21 vCPU-minutes."]}}